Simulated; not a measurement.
{"formula": "CrTiBr6", "space_group": "C2/c", "property": "orbital make-up of the electronic states", "method": {"name": "r²SCAN+U+rVV10 (U = 1 eV on Cr and 1.4 eV on Ti), with Löwdin's projections of the states", "program": "our DFT code", "known_error": "In our tests on eleven compounds of Cr to Ni, VASP's U, which acts on other orbitals than our DFT code's, gave the d states 1 to 9 points more of the valence edge, in one made the lowest empty state another band's, and moved the d states' centre up by up to 0.4 eV and the anion's p down by up to 0.6 in the five where those were compared, while another choice of orbitals often changes a share by 10 to 60% of itself."}, "notes": ["Our DFT code projects the states on free atoms' orbitals, made orthogonal by Löwdin's method, and our own script averages over energy, so counts and shares are approximate.", "A shell's centre is the mean energy of the middle 80% of its filled states, over all its element's atoms, and its marks are the means around their 10% and 90% points. Its count includes its share of the bonds, so a formally empty shell has one too.", "Energies are from the valence-band top, and states are counted down to −17 eV. A shell may have gaps between its marks, so its centre is a mean and needn't be a level. Weight in a distant band can pull a mark far out, and the centre too.", "The U lowers the filled states of the shell that it acts on and raises the empty ones, so these figures depend on its size.", "The shares of the highest filled and the lowest empty state are means over any states that are degenerate with them. Those within 0.3 eV can differ, since a flatter band nearby can outweigh that state.", "The rest of the states lies in shells that aren't named, such as most elements' outer s, or in no orbital, as between the atoms. Most metals' empty p shells aren't projected on, so their neighbours' counts and shares take in part of that weight.", "These states are calculated without spin–orbit coupling, which would split Br 4p.", "The remaining notes are on the crystal's structure and ground state.", "The crystal's structure is within 0.1 Å of space group P-31c.", "In our tests on five chlorides and bromides, the gap in r²SCAN with a U was up to 1.5 eV too narrow.", "r²SCAN+U+rVV10 can choose the wrong magnetic order, or give one to a crystal that really has none.", "With a U, an order of the d orbitals can distort a crystal far more than it really does."], "caution": "The crystal's structure or ground state is in some doubt; see the notes after the results.", "structure": {"cell": {"a": 6.452, "b": 11.166, "c": 12.356, "beta": 90.22}, "sites": [["Cr", "4e", 0, 0.0022, 0.25], ["Ti", "4e", 0, 0.6673, 0.25], ["Br", "8f", 0.1498, 0.1614, 0.8675], ["Br", "8f", 0.17, 0.1556, 0.3692], ["Br", "8f", 0.1814, 0.4911, 0.8678]], "relaxed_in": "r²SCAN+U+rVV10 (U = 1 eV on Cr and 1.4 eV on Ti)", "starting_structure": "a calculated one, made by putting other elements into a structure from the Materials Project or the Crystallography Open Database and relaxing it with the learned potential PET-OMat"}, "values": {"filled_shells": {"Cr 3d": {"electrons_per_atom": 4.5, "centre_eV": -2.99, "lower_mark_eV": -4.9, "upper_mark_eV": -1.5}, "Ti 3d": {"electrons_per_atom": 2.5, "centre_eV": -2.15, "lower_mark_eV": null, "upper_mark_eV": -0.1}, "Br 4p": {"electrons_per_atom": 5.4, "centre_eV": -2.72, "lower_mark_eV": -4.4, "upper_mark_eV": -1.3}}, "shares_within_0.3_eV_of_the_valence_band_top_percent": {"Ti 3d": 70, "Br 4p": 27, "Cr 3d": 2, "the rest": 1}, "shares_within_0.3_eV_of_the_conduction_band_bottom_percent": {"Cr 3d": 52, "Br 4p": 35, "Ti 3d": 9, "the rest": 4}, "shares_of_the_highest_filled_state_percent": {"Ti 3d": 66, "Br 4p": 30, "Cr 3d": 3, "the rest": 1}, "shares_of_the_lowest_empty_state_percent": {"Cr 3d": 54, "Br 4p": 33, "Ti 3d": 9, "the rest": 4}}, "ground_state": {"method": "r²SCAN+U+rVV10", "program": "our DFT code", "energy_above_hull_meV_per_atom": 6, "magnetic_order": "antiferromagnetic", "kind_of_order_is_decided_in_this_method": false}, "notes_on_the_results": {"notes": ["Part of Ti 3d lies far down, among the s bands, which pull its lower mark down to −6.1 eV, so that isn't given as a value.", "The remaining notes are on the crystal's structure and ground state.", "The crystal's relaxation began in space group P-31c with 16 atoms in the primitive cell, and didn't keep that symmetry.", "The electrons with a U may settle in several states, and this is the lowest that a search found in this cell."]}, "run_times": {"this_property": ["Our DFT code, r²SCAN+U+rVV10 single point with density of states (32 atoms, 36 k-points, 225-point k-mesh for the density of states, spin-polarised): 3.9 min on 16 vCPUs (Intel Xeon)."]}}